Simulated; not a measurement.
{"formula": "Y6CrBi2", "space_group": "P-62m", "property": "magnetic ground state among collinear orders", "method": {"name": "r²SCAN+rVV10", "program": "dft", "known_error": "On metals of V to Ni other than oxides and halides in our tests, it told rightly whether a magnet has a net moment or is an antiferromagnet in 82 of 96, made strong magnets' net moments 14% too large on average, and gave moments to 13 of 22 that have no magnetic order. Its competing phases and elements may have used any of our builds. Put on one zero, their energies agreed within 0.13 meV per atom in nine of ten, but about one magnetic run in fifty ended in another state."}, "notes": ["The moments are spins alone, and a site's is that within a sphere whose radius is about 0.4 of its atom's shortest bond.", "A label such as Y1 counts that element's sites, in the structure's order.", "The values with spin–orbit coupling rest on a further run, with no atom moved and the spins started along c. All the others leave it out.", "The polarisation is averaged over about 0.1 eV.", "Moments that are too large can reverse the polarisation's sign, as they do in iron.", "In our tests, without rVV10, r²SCAN made most magnetic metals' net moments too large, a few by over half. A weak moment can be several times too large, and even a large one may not be real."], "caution": "Some of these results are doubtful; see the notes after them.", "structure": {"cell": {"a": 8.327, "c": 4.345}, "sites": [["Y", "3f", 0.4042, 0, 0], ["Y", "3g", 0.7591, 0, 0.5], ["Cr", "1a", 0, 0, 0], ["Bi", "2d", "1/3", "2/3", 0.5]], "relaxed_in": "r²SCAN+rVV10", "starting_structure": "a calculated one from the Alexandria database"}, "values": {"magnetic_order": "ferrimagnetic", "kind_of_order_is_decided_in_this_method": true, "net_moment_μB_per_formula_unit": 0.77, "magnetisation_T": 0.034, "site_moments_μB": {"Y1": 0.41, "Y2": 0.27, "Cr": -3.62}, "spin_polarisation_at_fermi_level_percent": 62, "with_spin_orbit": {"sizes_of_spin_moments_μB": {"Y": {"from": 0.27, "to": 0.41}, "Cr": 3.61}, "net_spin_moment_μB_per_formula_unit": 0.81}, "without_it_on_the_same_k_points": {"sizes_of_spin_moments_μB": {"Y": {"from": 0.27, "to": 0.41}, "Cr": 3.62}, "net_spin_moment_μB_per_formula_unit": 0.8}, "list_of_orders": [{"order": "parallel spins on Cr", "energy_meV_per_magnetic_atom": 0}, {"order": "spins opposed in none of the Cr–Cr pairs at 4.34 Å and 1/3 at 8.33 Å", "energy_meV_per_magnetic_atom": 76}, {"order": "spins opposed in none of the Cr–Cr pairs at 4.34 Å and 2/3 at 8.33 Å", "energy_meV_per_magnetic_atom": 148}, {"order": "spins opposed in all of the Cr–Cr pairs at 4.34 Å and none at 8.33 Å", "energy_meV_per_magnetic_atom": 254}]}, "ground_state": {"method": "r²SCAN+rVV10", "program": "dft", "energy_above_hull_meV_per_atom": 0}, "notes_on_the_results": {"notes": ["By their coarse meshes of k-points, the list's energies can be several meV off.", "The sites' moments are largely cancelled by an opposed spin that is spread over the other atoms and between them.", "This is the lowest state found from six collinear starts. The list's distances and energies, per Cr, are from rougher runs with fewer k-points, on the structure relaxed from parallel spins. With the two compared states relaxed and with the full k-points, the best other state of short period whose large spins aren't parallel (spins opposed in none of the pairs at 4.34 Å and 2/3 at 8.33 Å) lies 141 meV per Cr higher. An order that turns over less often, as with two layers up and two down, or unevenly, as with one spin in four, lies closer to parallel spins, at +76 meV per Cr in the rougher runs, but isn't counted as the best other state. The list leaves out further states, from +345 up."]}}